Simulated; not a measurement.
{"formula": "Ca2MgAu3Zn4", "space_group": "P-4m2", "property": "orbital make-up of the electronic states", "method": {"name": "r²SCAN, with Löwdin's projections of the states", "program": "our DFT code", "known_error": "In our tests on 61 crystals, our DFT code and VASP agreed within 0.05 eV on a centre and 1 point on a share nine times in ten, but another choice of orbitals often changes a share by 10 to 60% of itself, and typically moves a centre by 0.1 eV, or by 0.3 for an early metal's d and 0.7 for a metal's p."}, "notes": ["Our DFT code projects the states on free atoms' orbitals, made orthogonal by Löwdin's method, and our own script averages over energy, so counts and shares are approximate.", "A shell's centre is the mean energy of the middle 80% of its filled states, over all its element's atoms, and its marks are the means around their 10% and 90% points. Its count includes its share of the bonds, so a formally empty shell has one too.", "In our tests against measurement (in arXiv:1505.05245 and arXiv:2007.11150), r²SCAN put the d states of Zn and Cd 1.6 to 3.2 eV too high.", "Energies are from the Fermi level, and states are counted down to −12 eV, or −17 for Zn 3d. A shell may have gaps between its marks, so its centre is a mean and needn't be a level. Weight in a distant band can pull a mark far out, and the centre too.", "Densities of states are of both spins, and are converged to about 5%, except beside narrow peaks and in dips. Those at the Fermi level are averaged over about 0.1 eV, so beside a steep edge they take in its tail.", "The empty d shell of Ca is projected on for the shares, and not for the counts.", "The d shell of Ca is wide enough to take in part of the neighbours' states, so its weight at the Fermi level can be too high.", "These states are calculated without spin–orbit coupling, which would split Au 5d."], "caution": "Some of these results are doubtful; see the notes after them.", "values": {"filled_shells": {"Au 5d": {"electrons_per_atom": 9.8, "centre_eV": -5.03, "lower_mark_eV": -6.4, "upper_mark_eV": -4.2}, "Zn 3d": {"electrons_per_atom": 10.0, "centre_eV": -7.6, "lower_mark_eV": -7.9, "upper_mark_eV": -6.9}}, "states_at_the_fermi_level_per_eV_per_atom": 0.42, "mean_states_per_eV_per_atom_in_ranges_from_the_fermi_level": {"−1.5 to 0 eV": 0.35, "−0.3 to 0 eV": 0.4, "0 to 0.3 eV": 0.44, "0 to 1.5 eV": 0.44}, "shares_at_the_fermi_level_percent": {"Ca 3d": 30, "Au 5d": 4, "the rest": 66}, "states_at_the_fermi_level_per_eV_per_atom_of_its_element": {"Ca 3d": 0.62, "Au 5d": 0.06, "Zn 3d": 0.005}}, "structure": {"cell": {"a": 4.103, "c": 11.865}, "sites": [["Ca", "2g", 0, 0.5, 0.2605], ["Mg", "1a", 0, 0, 0], ["Au", "1b", 0.5, 0.5, 0], ["Au", "2g", 0, 0.5, 0.6391], ["Zn", "1c", 0.5, 0.5, 0.5], ["Zn", "1d", 0, 0, 0.5], ["Zn", "2g", 0, 0.5, 0.853]], "relaxed_in": "r²SCAN", "starting_structure": "a calculated one from the Alexandria database"}, "ground_state": {"method": "r²SCAN", "program": "our DFT code", "energy_above_hull_meV_per_atom": 52, "magnetic_order": "none"}, "notes_on_the_results": {"notes": ["Within 1.5 eV of the Fermi level the density of states, per eV and atom and averaged over about 0.1 eV, is highest (0.48) at +0.95 eV. Within 1.5 eV of the Fermi level it is lowest (0.26) at the lower end of that range.", "The rest of the states lies in shells that aren't named, such as most elements' outer s, or in no orbital, as between the atoms. At the Fermi level it is so large that the named shells are a poor description. Most metals' empty p shells aren't projected on, so their neighbours' counts and shares take in part of that weight."]}, "run_times": {"this_property": ["Our DFT code, r²SCAN single point with density of states, 2 runs (10 atoms, 243 k-points, 1,536-point k-mesh for the density of states): 25 to 30 s each on 16 vCPUs (AMD EPYC).", "Of these, the runs added for the analysis of the shells (methods run: r²SCAN) used 8.0 vCPU-minutes.", "Of these, the runs added for the analysis of the Fermi level (methods run: r²SCAN) used 6.7 vCPU-minutes.", "A calculation may also rest on runs that weren't added for it."]}}